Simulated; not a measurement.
{"material": "amorphous SiO₂/largely crystalline HfO₂ with an oxide layer of 50% C and 50% Sr", "family": "dipole layers between amorphous silica and largely crystalline hafnia", "design": {"dopant": "C", "codopant": "Sr", "share": 50}, "added_cations_1e14_per_cm2": {"C": 3.63, "Sr": 3.63}, "method": "Learned potentials made this structure. NEP89 quenched the two films, and PET-MAD relaxed them, and then, with every mass set to 25 u, melted the middle of the stack at 5000 K, held it at 3200 K for 4.5 ps, cooled it to 1400 K in 9 ps and then to 100 K, and relaxed it. r²SCAN at 500 eV (PAW, Γ point, dipole correction) then relaxed it for up to 12 steps, towards 0.12 eV/Å. Atoms tagged 0 stayed where the potentials put them, and those tagged 2 moved as one body. The undoped stacks' and crystalline oxides' values were calculated beforehand in the DFT code, with the same PAW files. A threshold shift is the vacuum step of a blank, which is the same stack with a layer of HfO₂, less this stack's. In trials with C alone, no chain of bonds joined the silica to the hafnia in 12 of 16 cells. The shift of such a cell is that of two separate faces with the oxide between them, and not of a bonded gate stack. About half of the carbon was free CO₂.", "check_against_measurements": "This method missed its check: for six elements, differences between mean shifts were 0.32 V off, where 0.25 was allowed and predicting no change gives 0.44. That supports a large change's direction, and not its size. The other quantities are unchecked. No measured shift was compared for C. Measured with Sr alone, in other stacks: the most negative of five caps of unknown dose (Kirsch et al., Applied Physics Letters, 2008), whose shifts were 0.25 to 0.6 V in size (Sivasubramani et al., VLSI Symposium 2007).", "limits": "There is no silicon channel, gate metal or fixed charge, and the layer was put at the interface by hand. The potentials have no explicit long-range electrostatics. PET-MAD's energies favour large dipoles more than r²SCAN's do, so it probably exaggerates differences between layers. The slab's free faces can set its gap. The melt's height is fixed by an assumed volume for each oxide, which the added thickness mostly repeats.", "note": "This is one small glass. Its step scatters from glass to glass by 0.6 to 1.2 V, depending on the layer, so only the mean of many is a prediction. A state's shares are as the DFT code divides it among the atoms, and another division would give other shares.", "zero_of_the_shifts": "The blank only adds HfO₂ to HfO₂, which should shift nothing, yet its vacuum step lies 0.26 ± 0.05 V from that of the stack with no layer, for an unknown cause. So the zero of these shifts is unsure by about that much, and those from the blank were mostly more negative than the measured ones.", "threshold_shift_of_all_cells_V": {"mean": -0.908, "standard_error": 0.102, "cells": 125, "mean_from_the_stack_with_no_layer": -0.639}, "r2SCAN": {"vacuum_step_hafnia_less_silica_eV": 0.521, "slab_gap_eV": 3.59, "highest_filled_state_shares": {"Si": 0.0, "O": 0.95, "Hf": 0.05, "C": 0.0, "Sr": 0.0}, "lowest_empty_state_shares": {"Si": 0.1, "O": 0.55, "Hf": 0.28, "C": 0.05, "Sr": 0.02}, "threshold_shift_V": -2.065, "largest_force_left_eV_per_angstrom": 0.206, "dopants": {"C": {"effective_coordination_number": 2.43, "oxygen_bond_angstrom": 1.221, "share_of_its_oxygens_on_Si": 0.0, "share_of_its_oxygens_on_Hf": 0.4}, "Sr": {"effective_coordination_number": 5.32, "oxygen_bond_angstrom": 2.53, "share_of_its_oxygens_on_Si": 0.41, "share_of_its_oxygens_on_Hf": 0.59}}, "Si_O_Si_bridges": 44, "oxygens_on_one_Si": 8, "O_O_bonds": 0}, "structure_from_the_learned_potentials": {"cell_angstrom": [10.5, 10.5, 30.0], "elements": "Si O Si Si Si O O O O Si O O Si O O O O O Si O O Si O O Si Si O Si O Si O O O O Si O O Si O Si O O O Si Si O Si Si Si O Si O O O Si O O O O O O O O Si O O O O O Si O O Hf O Hf O O O O O O Hf O O O Hf Hf O Hf O O Hf Hf Hf O O Hf O Hf O O Hf Hf Hf O Hf O O O Hf O O Hf Hf Hf O O O O O O Hf O O Hf O O O O O O O O O O Hf O O Hf Hf O O O O C O Sr O O C Sr O C O Sr C O O O O Sr O O O", "tags": "00001001110001000001110011011001110110111000011011000011100110111100100022121212221221212222211121112112212222112212212112211122222111111211111111111111111111111111", "positions_angstrom": [[8.664, 9.329, 6.422], [10.185, 8.838, 6.361], [7.684, 6.596, 6.275], [7.259, 2.282, 8.701], [7.92, 8.76, 11.791], [2.057, 10.131, 6.343], [5.978, 1.662, 7.907], [2.7, 5.724, 11.568], [3.79, 6.836, 15.7], [2.831, 2.4, 9.245], [9.453, 3.037, 5.428], [3.985, 9.291, 7.818], [4.941, 5.082, 6.448], [1.134, 0.89, 12.933], [10.035, 4.465, 7.677], [1.264, 8.725, 8.406], [8.048, 9.364, 7.942], [1.68, 3.224, 8.474], [7.469, 8.053, 8.741], [4.836, 9.535, 10.362], [3.562, 7.35, 9.68], [4.91, 9.206, 11.963], [6.226, 5.941, 5.932], [8.746, 0.332, 5.811], [5.272, 4.421, 9.396], [3.947, 6.521, 11.03], [8.416, 2.32, 7.585], [9.105, 0.599, 10.457], [4.168, 3.248, 9.546], [5.539, 1.998, 6.361], [4.389, 0.881, 6.091], [0.316, 5.976, 12.581], [0.246, 7.897, 10.786], [7.783, 1.332, 9.919], [3.386, 0.126, 7.132], [4.135, 10.205, 12.906], [0.643, 4.842, 10.192], [2.026, 5.938, 6.295], [8.789, 10.203, 11.837], [2.975, 6.794, 17.054], [6.748, 3.701, 9.337], [6.88, 1.986, 5.438], [7.811, 8.13, 5.673], [4.512, 8.522, 9.119], [0.859, 4.606, 8.591], [10.252, 1.662, 10.859], [1.202, 1.072, 11.33], [1.22, 8.806, 6.785], [1.282, 4.921, 11.739], [5.155, 5.456, 10.654], [9.922, 4.499, 6.048], [8.8, 5.603, 5.653], [1.813, 5.718, 7.896], [5.887, 7.891, 8.6], [10.421, 7.506, 12.344], [2.434, 1.962, 10.772], [6.493, 9.092, 12.403], [4.932, 5.23, 8.051], [3.539, 5.602, 5.83], [1.554, 10.118, 10.684], [2.365, 8.341, 17.262], [0.9, 5.006, 5.532], [4.37, 7.639, 12.149], [0.621, 9.135, 9.809], [7.847, 8.19, 10.288], [8.812, 7.714, 12.62], [4.967, 3.49, 6.137], [1.839, 7.519, 6.042], [0.598, 8.564, 13.398], [8.409, 1.913, 6.014], [7.998, 6.759, 7.889], [3.024, 1.074, 8.376], [6.259, 5.258, 23.046], [7.371, 3.508, 22.756], [4.872, 10.319, 20.406], [10.092, 0.006, 22.558], [0.762, 8.885, 20.93], [7.701, 1.759, 24.57], [8.734, 5.26, 20.782], [4.892, 1.756, 24.522], [10.091, 3.501, 22.554], [3.595, 0.005, 24.145], [0.693, 3.626, 18.831], [2.123, 0.005, 22.753], [7.372, 0.01, 22.756], [9.917, 7.0, 20.364], [1.007, 1.755, 23.035], [6.096, 5.249, 20.916], [1.009, 8.755, 23.038], [2.45, 8.756, 24.568], [2.45, 1.758, 24.561], [8.847, 3.506, 24.143], [1.009, 5.254, 23.036], [9.861, 3.514, 20.456], [3.182, 3.233, 19.321], [6.289, 2.869, 12.415], [6.26, 8.76, 23.044], [2.998, 0.895, 15.369], [7.422, 5.239, 19.254], [8.611, 1.814, 20.831], [4.843, 0.008, 22.562], [4.882, 6.986, 20.299], [2.126, 5.182, 19.3], [8.846, 0.008, 24.145], [7.703, 5.257, 24.572], [10.268, 10.326, 14.02], [10.144, 1.756, 24.514], [4.893, 5.257, 24.521], [2.121, 7.005, 22.754], [6.256, 1.759, 23.045], [6.301, 6.867, 18.873], [1.834, 5.584, 17.178], [3.595, 7.005, 24.146], [3.593, 3.505, 24.145], [9.768, 10.469, 20.356], [10.09, 7.004, 22.554], [4.893, 8.755, 24.518], [1.108, 7.041, 19.272], [2.45, 5.255, 24.567], [3.701, 6.447, 18.512], [5.767, 1.784, 20.889], [8.849, 7.006, 24.146], [7.703, 8.762, 24.572], [0.745, 1.807, 20.787], [4.775, 3.651, 20.462], [7.169, 0.388, 16.083], [4.842, 7.006, 22.561], [10.145, 5.254, 24.511], [4.842, 3.506, 22.562], [2.122, 3.507, 22.75], [10.145, 8.751, 24.514], [0.94, 0.111, 15.594], [8.849, 8.675, 20.153], [6.01, 8.709, 20.944], [3.154, 0.412, 19.456], [1.767, 1.773, 18.998], [0.78, 5.128, 20.908], [7.371, 7.009, 22.761], [7.305, 1.793, 19.287], [1.963, 8.927, 19.189], [3.591, 5.349, 20.716], [8.577, 3.49, 18.766], [6.031, 0.206, 18.882], [6.084, 3.579, 18.928], [6.299, 3.988, 15.742], [8.996, 6.344, 18.48], [3.404, 2.165, 13.224], [9.82, 10.054, 9.466], [3.628, 8.591, 20.235], [1.896, 0.962, 15.958], [3.015, 8.781, 14.638], [8.653, 0.46, 18.714], [7.175, 3.557, 12.726], [5.361, 3.513, 15.268], [7.539, 8.904, 18.048], [8.127, 0.19, 15.348], [8.748, 9.512, 15.257], [0.692, 10.472, 18.845], [7.263, 4.47, 16.178], [1.564, 3.63, 12.583], [10.079, 4.75, 17.006], [8.03, 4.253, 13.073], [1.622, 1.801, 16.876], [8.706, 1.104, 14.565]]}, "structure_after_r2SCAN": {"cell_angstrom": [10.5, 10.5, 30.0], "elements": "Si O Si Si Si O O O O Si O O Si O O O O O Si O O Si O O Si Si O Si O Si O O O O Si O O Si O Si O O O Si Si O Si Si Si O Si O O O Si O O O O O O O O Si O O O O O Si O O Hf O Hf O O O O O O Hf O O O Hf Hf O Hf O O Hf Hf Hf O O Hf O Hf O O Hf Hf Hf O Hf O O O Hf O O Hf Hf Hf O O O O O O Hf O O Hf O O O O O O O O O O Hf O O Hf Hf O O O O C O Sr O O C Sr O C O Sr C O O O O Sr O O O", "tags": "00001001110001000001110011011001110110111000011011000011100110111100100022121212221221212222211121112112212222112212212112211122222111111211111111111111111111111111", "positions_angstrom": [[8.664, 9.329, 6.422], [10.185, 8.838, 6.361], [7.684, 6.596, 6.275], [7.259, 2.282, 8.701], [7.898, 8.764, 11.779], [2.057, 10.131, 6.343], [5.978, 1.662, 7.907], [2.665, 5.749, 11.546], [3.629, 6.764, 15.37], [2.832, 2.4, 9.248], [9.453, 3.037, 5.428], [3.985, 9.291, 7.818], [4.941, 5.082, 6.448], [1.103, 0.9, 12.916], [10.035, 4.465, 7.677], [1.264, 8.725, 8.406], [8.048, 9.364, 7.942], [1.68, 3.224, 8.474], [7.469, 8.053, 8.741], [4.839, 9.554, 10.33], [3.557, 7.35, 9.666], [4.9, 9.243, 11.934], [6.226, 5.941, 5.932], [8.746, 0.332, 5.811], [5.267, 4.423, 9.4], [3.93, 6.531, 11.027], [8.416, 2.32, 7.585], [9.114, 0.605, 10.437], [4.172, 3.244, 9.525], [5.539, 1.998, 6.361], [4.389, 0.881, 6.091], [0.266, 5.974, 12.533], [0.201, 7.896, 10.743], [7.776, 1.328, 9.916], [3.386, 0.126, 7.132], [4.105, 10.264, 12.824], [0.619, 4.861, 10.17], [2.026, 5.938, 6.295], [8.807, 10.181, 11.796], [2.731, 6.757, 16.683], [6.744, 3.702, 9.332], [6.88, 1.986, 5.438], [7.811, 8.13, 5.673], [4.512, 8.522, 9.119], [0.859, 4.606, 8.591], [10.257, 1.672, 10.821], [1.203, 1.091, 11.328], [1.22, 8.806, 6.785], [1.252, 4.932, 11.718], [5.131, 5.452, 10.656], [9.922, 4.499, 6.048], [8.8, 5.603, 5.653], [1.813, 5.718, 7.896], [5.887, 7.891, 8.6], [10.367, 7.5, 12.301], [2.442, 1.959, 10.763], [6.48, 9.135, 12.374], [4.932, 5.23, 8.051], [3.539, 5.602, 5.83], [1.532, 10.121, 10.688], [2.159, 8.322, 16.849], [0.9, 5.006, 5.532], [4.374, 7.666, 12.112], [0.607, 9.146, 9.801], [7.838, 8.19, 10.278], [8.758, 7.678, 12.586], [4.967, 3.49, 6.137], [1.839, 7.519, 6.042], [0.532, 8.566, 13.332], [8.409, 1.913, 6.014], [7.998, 6.759, 7.889], [3.024, 1.074, 8.376], [5.929, 5.328, 22.599], [7.041, 3.578, 22.309], [4.56, 10.387, 19.957], [9.762, 0.076, 22.111], [0.451, 8.962, 20.466], [7.372, 1.829, 24.123], [8.396, 5.326, 20.315], [4.563, 1.826, 24.075], [9.761, 3.571, 22.107], [3.265, 0.075, 23.698], [0.366, 3.679, 18.425], [1.793, 0.075, 22.306], [7.043, 0.08, 22.309], [9.601, 7.056, 19.911], [0.678, 1.825, 22.588], [5.78, 5.311, 20.458], [0.679, 8.826, 22.591], [2.121, 8.826, 24.12], [2.12, 1.828, 24.114], [8.517, 3.576, 23.696], [0.679, 5.324, 22.589], [9.506, 3.587, 20.02], [2.854, 3.287, 18.943], [6.078, 2.683, 12.67], [5.93, 8.83, 22.597], [2.941, 0.86, 15.296], [7.084, 5.316, 18.778], [8.276, 1.888, 20.356], [4.513, 0.078, 22.115], [4.568, 7.051, 19.892], [1.814, 5.221, 18.92], [8.516, 0.078, 23.698], [7.374, 5.327, 24.125], [10.197, 10.332, 13.945], [9.815, 1.826, 24.067], [4.564, 5.327, 24.074], [1.791, 7.076, 22.307], [5.927, 1.829, 22.598], [5.992, 6.962, 18.466], [1.571, 5.585, 16.768], [3.266, 7.075, 23.699], [3.263, 3.576, 23.698], [9.443, 10.542, 19.902], [9.76, 7.074, 22.107], [4.563, 8.825, 24.07], [0.802, 7.097, 18.825], [2.12, 5.325, 24.12], [3.437, 6.418, 18.13], [5.454, 1.848, 20.425], [8.519, 7.076, 23.699], [7.373, 8.832, 24.124], [0.41, 1.864, 20.369], [4.466, 3.722, 20.033], [6.836, 0.422, 15.529], [4.512, 7.076, 22.114], [9.815, 5.324, 24.064], [4.512, 3.576, 22.115], [1.792, 3.577, 22.302], [9.815, 8.821, 24.067], [0.887, 0.064, 15.477], [8.542, 8.744, 19.718], [5.684, 8.787, 20.496], [2.836, 0.456, 18.997], [1.45, 1.84, 18.628], [0.433, 5.205, 20.468], [7.041, 7.079, 22.314], [6.974, 1.864, 18.811], [1.648, 8.994, 18.756], [3.26, 5.402, 20.335], [8.248, 3.566, 18.276], [5.707, 0.264, 18.414], [5.746, 3.654, 18.47], [5.221, 4.78, 15.479], [8.691, 6.412, 18.023], [3.389, 2.23, 13.298], [9.822, 10.075, 9.425], [3.313, 8.648, 19.77], [1.791, 0.998, 15.769], [2.93, 8.845, 14.505], [8.333, 0.527, 18.244], [7.027, 3.29, 12.973], [4.448, 4.052, 14.994], [7.233, 8.931, 17.646], [7.91, 0.233, 14.99], [8.55, 9.553, 15.004], [0.378, 10.551, 18.388], [6.119, 5.365, 15.922], [1.506, 3.626, 12.537], [9.816, 4.784, 16.584], [7.948, 3.922, 13.262], [1.418, 1.97, 16.489], [8.616, 1.144, 14.315]]}, "run_times": ["melt and quench of 2 cells with the learned potential PET-MAD, 64 runs (164 atoms): 3,120 to 6,365 s each on 4 vCPUs (AMD EPYC, Intel Xeon).", "r²SCAN relaxation, 126 runs (164 atoms): 110 to 1,113 s each on 16 vCPUs (AMD EPYC, Intel Xeon).", "HSE06 single point, 4 runs (164 atoms): 417 to 576 s each on 16 vCPUs (AMD EPYC)."]}